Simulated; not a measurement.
{"formula": "Eu(OH)Cl", "space_group": "P6_3mc", "property": "Bader charges", "method": {"name": "r²SCAN, with Bader's analysis of the density", "program": "our DFT code", "known_error": "In our tests on over 100 crystals, our DFT code's and VASP's mean charges of an element differed by 0.01 e in the median, and by about 0.3 e at most, in perchlorates, where our DFT code's match a calculation with all the electrons."}, "notes": ["A Bader charge is not an oxidation state: in a salt it's usually smaller, and in an alloy it also counts how the atoms share the space.", "Our own script averages the atoms' charges, and gives any maximum of the density on a bond between two like atoms of a non-metal or metalloid to those atoms.", "The remaining notes are on the crystal's structure and ground state.", "r²SCAN can make the volume of a compound of divalent Eu 5% too small.", "r²SCAN puts europium's filled 4f states too high, so the real gap may be much wider than r²SCAN's.", "r²SCAN can choose the wrong magnetic order, or give one to a crystal that really has none."], "caution": "The crystal's structure or ground state is in some doubt; see the notes after the results.", "values": {"mean_charges_e": {"Eu": 1.61, "O": -1.35, "H": 0.56, "Cl": -0.82}, "mean_basin_volumes_Å3": {"Eu": 19.9, "O": 17.5, "H": 2.7, "Cl": 31.8}}, "structure": {"cell": {"a": 4.104, "c": 9.864}, "sites": [["Eu", "2b", "1/3", "2/3", 0], ["O", "2a", 0, 0, 0.0665], ["H", "2a", 0, 0, 0.1645], ["Cl", "2b", "1/3", "2/3", 0.3098]], "relaxed_in": "r²SCAN", "starting_structure": "a calculated one, made by putting other elements into a structure from the Materials Project or the Crystallography Open Database and relaxing it with the learned potential PET-OMat"}, "ground_state": {"method": "r²SCAN", "program": "our DFT code", "energy_above_hull_meV_per_atom": 0, "magnetic_order": "ferromagnetic"}, "notes_on_the_results": {"notes": ["The remaining notes are on the crystal's structure and ground state.", "Learned potentials relaxed some other structures of this formula and put them higher, and DFT didn't calculate them, so one may still be lower.", "Going by its formulas, the lowest mixture of competing phases holds more trivalent Eu than the crystal does. r²SCAN binds that ion too weakly, and so puts the crystal too low against that mixture."]}, "run_times": {"this_property": ["Our DFT code, r²SCAN single point with Bader charges (8 atoms, 324 k-points, spin-polarised): 57 s on 4 vCPUs (Intel Xeon)."]}}